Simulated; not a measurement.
{"formula": "Rb2Cr2SnSe6", "space_group": "C2/m", "property": "refractive index and optical absorption", "method": {"name": "r²SCAN+rVV10 by independent particles, moved to HSE06's gap, without excitons, local fields, phonons or spin–orbit coupling", "program": "dft", "known_error": "We have no test on magnets, and in our tests on 54 other crystals with direct gaps over 1.2 eV, it missed the refractive index measured below the gap by 3% on average."}, "notes": ["In a magnet one shift for all transitions is crude, and those within an ion's own shell, which colour many such crystals, are missing.", "Spin–orbit coupling, which is left out, narrows the band gap by an estimated 0.13 eV, and may move the onsets by as much.", "HSE06 can open a false gap in a magnetic chalcogenide, pnictide or intermetallic compound of V, Cr, Fe, Co or Ni that is really a metal, or make a real gap far too wide: in one of our tests three times the measured one.", "The onsets share the error of HSE06's gap. In our tests on 44 magnetic insulators of 3d metals, HSE06 missed the measured gap, mostly an edge of absorption, by 0.7 eV on average, and was usually too wide.", "The remaining notes are on the crystal's structure and ground state.", "Without a U, the gap in r²SCAN+rVV10 of a compound with moments on an open d shell can be several times too narrow.", "With spin–orbit coupling a gap in r²SCAN+rVV10 is usually too narrow, so it needn't be nearer the real one than the gap without.", "r²SCAN+rVV10 can choose the wrong magnetic order, or give one to a crystal that really has none."], "caution": "Some of these results are doubtful; see the notes after them.", "structure": {"cell": {"a": 6.55, "b": 11.389, "c": 8.28, "beta": 104.57}, "sites": [["Rb", "4g", 0, 0.1631, 0], ["Cr", "4h", 0, 0.3325, 0.5], ["Sn", "2c", 0, 0, 0.5], ["Se", "4i", 0.2937, 0, 0.3215], ["Se", "8j", 0.2322, 0.1741, 0.6767]], "relaxed_in": "r²SCAN+rVV10", "starting_structure": "a calculated one from the Alexandria database"}, "values": {"refractive_index_at_long_wavelengths": 2.67, "electronic_permittivity": 7.14, "refractive_index_at_589_nm": 3.36, "refractive_index_at_589_nm_by_polarisation": {"perpendicular to the ab plane": 2.69, "along a": 3.6, "along b": 3.69}, "birefringence_at_long_wavelengths": 0.362, "birefringence_at_589_nm": 1.006, "abbe_number": null, "onset_of_direct_absorption_at_1_per_μm_eV": 2.06, "onset_above_band_gap_eV": 0.31, "onset_of_direct_absorption_at_10_per_μm_eV": 2.21, "direct_absorption_at_589_nm_per_μm": 1.1, "efficiency_of_an_ideal_solar_cell_0.5_μm_thick_by_direct_absorption_percent": 18.1}, "ground_state": {"method": "r²SCAN+rVV10", "program": "dft", "energy_above_hull_meV_per_atom": 8, "magnetic_order": "antiferromagnetic"}, "notes_on_the_results": {"notes": ["Every transition is moved up by 0.42 eV, which makes the least direct gap 1.94 eV, as in HSE06. The band gap in HSE06 is 1.74 eV, and without phonons nothing is absorbed between the two.", "The transition across r²SCAN+rVV10's least direct gap is forbidden or nearly so: its Kane energy 2|p|²/m is under 0.01 eV. The first transition at that point whose mean Kane energy is 1 eV or more lies 0.30 eV higher.", "Some polarisation reaches 1 per μm at 1.98 eV, and at 2.32 eV all of them do, a spread of 0.34 eV. The first polarisation lies at 8° from a and the last perpendicular to the ab plane, 81° apart.", "Up to 9 eV, the mean ε₂, smoothed by 0.1 eV, has peaks of 7.6 at 3.0 eV, 7.0 at 4.6 eV and 8.3 at 6.0 eV.", "Light of 589 nm lies above the direct gap, so the index there is the real part of a complex one, which we haven't tested and which can change fast with the wavelength. The mean index rises by 0.2978 from 656 to 486 nm, for an Abbe number of 8.0, which doesn't count, since the crystal absorbs at or near those wavelengths.", "Sunlight (AM1.5G) offers 21.2 mA/cm² above the band gap of 1.74 eV, of which a film 500 nm thick on a mirror, with no reflection at its front, absorbs 13.7 by direct transitions. With only the radiative loss of a perfect absorber with that gap, a film's efficiency would be 18.1%.", "The remaining notes are on the crystal's structure and ground state.", "The ground state's band edges weren't searched for again with spin–orbit coupling, so its gap with that may be too wide."]}, "run_times": {"this_property": ["HSE06 single point with band energies (22 atoms, 18 k-points, bands at 5 k-points, spin-polarised): 67 s on 32 vCPUs (Intel Xeon).", "PBEsol+U single point (22 atoms, 9 k-points, spin-polarised): 38 s on 4 vCPUs (Intel Xeon).", "HSE06 single point (22 atoms, 18 k-points, spin-polarised): 59 s on 32 vCPUs (Intel Xeon).", "r²SCAN+rVV10 single point with independent-particle optics (22 atoms, 72 k-points, 36-point k-mesh for the optics, 283 bands, k·p interpolation between the k-points, spin-polarised): 3.8 min on 16 vCPUs (Intel Xeon).", "r²SCAN+rVV10 single point with independent-particle optics (22 atoms, 72 k-points, 1 k-point for the optics, 60 empty bands, spin-polarised): 62 s on 16 vCPUs (AMD EPYC).", "Together these used 2.5 vCPU-hours."]}}